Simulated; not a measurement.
{"formula": "Ra3In2MoO9", "space_group": "P-3m1", "property": "refractive index and optical absorption", "method": {"name": "r²SCAN by independent particles, moved to HSE06's gap, without excitons, local fields, phonons or spin–orbit coupling", "program": "dft", "known_error": "In our tests on 54 crystals with direct gaps over 1.2 eV, it missed the refractive index measured below the gap by 3% on average, while Abbe numbers were about a quarter too high, and absorption near the edge was often only half the measured."}, "notes": ["The onsets share the error of HSE06's gap. In our tests on 25 oxides of early transition metals to which it gave 2 to 4 eV, HSE06 missed the measured gap, mostly an edge of absorption, by 0.4 eV on average, and was usually too wide.", "The remaining notes are on the crystal's structure and ground state.", "Nearly all the compounds of Ra from which the hull is built are copies of like elements' compounds, so a missing competing phase is likelier than usual.", "The gap in r²SCAN is typically 20 to 30% too narrow, by our tests."], "caution": "Some of these results are doubtful; see the notes after them.", "values": {"refractive_index_at_long_wavelengths": 2.18, "electronic_permittivity": 4.73, "refractive_index_at_589_nm": 2.26, "birefringence_at_long_wavelengths": 0.006, "birefringence_at_589_nm": 0.006, "abbe_number": 18, "onset_of_direct_absorption_at_1_per_μm_eV": 3.16, "onset_above_band_gap_eV": 0.14, "onset_of_direct_absorption_at_10_per_μm_eV": 3.95, "direct_absorption_at_589_nm_per_μm": 0, "efficiency_of_an_ideal_solar_cell_0.5_μm_thick_by_direct_absorption_percent": 2.7}, "structure": {"cell": {"a": 5.958, "c": 7.288}, "sites": [["Ra", "1a", 0, 0, 0], ["Ra", "2d", "1/3", "2/3", 0.3203], ["In", "2d", "1/3", "2/3", 0.8352], ["Mo", "1b", 0, 0, 0.5], ["O", "3e", 0.5, 0, 0], ["O", "6i", 0.1542, 0.8458, 0.6511]], "relaxed_in": "r²SCAN", "starting_structure": "a guess, made by putting other elements into another crystal's structure, with its cell estimated from like compounds, by learned potentials and a fit to DFT's volumes"}, "ground_state": {"method": "r²SCAN", "program": "dft", "energy_above_hull_meV_per_atom": 0, "magnetic_order": "none"}, "notes_on_the_results": {"notes": ["Every transition is moved up by 0.97 eV, which makes the least direct gap 3.10 eV, as in HSE06. The band gap in HSE06 is 3.02 eV, and without phonons nothing is absorbed between the two.", "The transition across r²SCAN's least direct gap, at Γ, is weak: its Kane energy 2|p|²/m is 0.07 eV, as a mean over polarisations (0.11 across c and 0.00 along c). That is summed over the 2 transitions within about 0.03 eV of the lowest. The first transition at that point whose mean Kane energy is 1 eV or more lies 1.36 eV higher.", "Some polarisation reaches 1 per μm at 3.15 eV, and at 3.32 eV all of them do, a spread of 0.17 eV. By axis, it is first reached at 3.15 eV across c and 3.32 eV along c.", "Up to 10 eV, the mean ε₂, smoothed by 0.1 eV, has peaks of 8.5 at 5.2 eV and 4.1 at 8.2 eV.", "Sunlight (AM1.5G) offers 1.8 mA/cm² above the band gap of 3.02 eV, of which a film 500 nm thick on a mirror, with no reflection at its front, absorbs 1.1 by direct transitions. With only the radiative loss of a perfect absorber with that gap, a film's efficiency would be 2.7%.", "Spin–orbit coupling, which is left out, narrows the least direct gap by 0.09 eV, and may move the onsets by as much."]}, "run_times": {"this_property": ["HSE06 single point with band energies (15 atoms, 4×4×4 k-mesh, bands at 2 k-points): 38 s on 32 vCPUs (Intel Xeon).", "r²SCAN single point with independent-particle optics, 2 runs (15 atoms, 100 k-points): 38 s (1 k-point for the optics, 43 empty bands) and 26 min (68 empty bands, k·p interpolation between the k-points) on 4 vCPUs (Intel Xeon).", "Together these used 2.1 vCPU-hours."]}}